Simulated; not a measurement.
{"formula": "SrAl2SnSi", "space_group": "P3m1", "property": "plasma frequency and Fermi velocity", "method": {"name": "r²SCAN", "program": "The DFT code and BoltzTraP2 26.3.1", "known_error": "In our tests on 28 metals, its plasma frequencies missed the measured ones by 13% in the median and were mostly too high, most of all in the magnets Fe and FeSn, at 1.7 and 2.6 times the measured."}, "notes": ["BoltzTraP2 interpolated the bands from 493 irreducible k-points. The sums over the Fermi surface are at 300 K, without spin–orbit coupling. The plasma frequency is Drude's, unscreened. All electrons are taken to have one mean free path λ, which isn't calculated. Correlations that make electrons heavier are left out."], "structure": {"cell": {"a": 4.355, "c": 7.693}, "sites": [["Sr", "1a", 0, 0, 0], ["Al", "1b", "1/3", "2/3", 0.3499], ["Al", "1c", "2/3", "1/3", 0.5937], ["Sn", "1b", "1/3", "2/3", 0.7167], ["Si", "1c", "2/3", "1/3", 0.2612]], "relaxed_in": "r²SCAN", "starting_structure": "a calculated one from the Open Quantum Materials Database"}, "values": {"plasma_frequency_eV": 2.0, "rms_fermi_velocity_1e5_m_per_s": 5.0, "resistivity_times_mean_free_path_1e-16_ohm_m2": 64.7, "lowest_plasma_frequency_eV": 1.12, "highest_plasma_frequency_eV": 2.32, "resistivity_times_mean_free_path_along_best_axis_1e-16_ohm_m2": 50.3, "resistivity_times_mean_free_path_along_worst_axis_1e-16_ohm_m2": 152}, "ground_state": {"method": "r²SCAN", "program": "dft", "energy_above_hull_meV_per_atom": 54, "magnetic_order": "none"}, "notes_on_the_results": {"notes": ["The plasma frequency is 2.32 eV in the ab plane and 1.12 along c, with a root mean square of 2.00. On their own k-mesh, these sums have 0.16 states per eV and atom at the Fermi level.", "The resistivity times λ is 50.3 × 10⁻¹⁶ Ω m² in the ab plane and 152 along c, with a harmonic mean of 64.7."]}, "run_times": {"this_property": ["r²SCAN single point with band energies, 4 runs (5 atoms, 405 k-points): from 17 s (bands at 76 k-points) to 20 s (bands at 202 k-points) on 4 vCPUs (Intel Xeon), summing to 73 s.", "r²SCAN single point with band energies (5 atoms, 405 k-points, bands at 493 k-points): 6 s on 16 vCPUs (AMD EPYC).", "BoltzTraP2, band interpolation and Boltzmann transport, 3 runs (5 atoms, 4 bands): from 5 s (202 irreducible k-points) to 6 s (76 irreducible k-points) on 4 vCPUs (Intel Xeon), summing to 16 s.", "Together these used 7.5 vCPU-minutes."]}}